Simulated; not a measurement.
{"formula": "SrFe2(SeO3)4", "space_group": "P2/m", "property": "lattice thermal conductivity", "of": {"temperature_K": 300}, "method": {"name": "the phonons' Boltzmann equation with three-phonon, four-phonon and isotope scattering but none by spins, and wave-like tunnelling between branches, on forces from r²SCAN+U", "program": "The DFT code, phono3py 4.13 and FourPhonon 1.3, with our own scripts for the force constants", "known_error": "In our test of r²SCAN near 300 K on 44 crystals that are bonded in three dimensions, it lay typically 13% above single crystals' measured values and 50% above polycrystals', and one in ten was off by a factor of 2. None of those was a metal or a magnet, or held hydrogen."}, "notes": ["The crystal is taken as perfectly ordered, and any mixing of its elements on one kind of site, as in a solid solution, would usually lower the conductivity, and greatly if their masses differ widely.", "The conductivity is a mean over directions, for the perfect lattice as it is at 0 K, whether or not that survives to this temperature.", "The force constants were fitted to the forces in 38 randomly displaced supercells, with Born charges found by perturbation theory with PBEsol+U, on the crystal as relaxed in that, with a U of 3.5 eV on Fe.", "The strongest bonds set the cubic forces' share, which says little of a loosely held atom.", "The carriers' medians are weighted by the heat that each mode carries, and that of the free path needn't be the product of the other two. These medians follow whichever modes still carry the heat, so more scattering can raise them.", "Branches are counted from the lowest at each wavevector.", "The phonons' mesh has 441 wavevectors, and a listed mode's share of the heat is that of all its equivalent wavevectors together. The modes nearest Γ also stand for the longer waves that the mesh misses, so their shares, and those of the lowest frequencies, depend on the mesh.", "Tunnelling between branches is in the conductivity, and is left out of the shares of the heat and of the medians.", "An element's sites are numbered in the order in which the structure lists them.", "The heat capacity and the diffusivity too are the vibrations' alone.", "Wavevectors q are in the reciprocal axes of the conventional cell.", "The remaining notes are on the crystal's structure and ground state.", "In our tests on oxides, the gap in r²SCAN with a U missed measured ones by 0.5 eV on average, and was about as often too wide as too narrow.", "r²SCAN+U can choose the wrong magnetic order, or give one to a crystal that really has none."], "values": {"conductivity_W_per_m_K": 3.4, "conductivity_by_axis_W_per_m_K": {"a": 2.8, "b": 4.5, "c": 2.9}, "principal_conductivities_W_per_m_K": [2.7, 3.0, 4.5], "isotopically_pure_conductivity_W_per_m_K": 3.4, "conductivity_in_100_nm_grains_W_per_m_K": 2.5, "conductivity_by_axis_within_one_100_nm_grain_W_per_m_K": {"a": 2.0, "b": 3.5, "c": 2.0}, "frequency_below_which_heat_is_carried_in_100_nm_grains_cm-1": {"50%": 59, "90%": 209}, "percent_of_heat_by_the_lowest_three_branches_in_100_nm_grains": 60, "lattice_thermal_diffusivity_mm2_per_s": 1.6, "isochoric_heat_capacity_MJ_per_m3_K": 2.19, "heat_carriers": {"median_free_path_nm": 28, "median_speed_km_per_s": 2.7, "median_lifetime_ps": 10, "percent_of_heat_capacity_that_carries_half_the_heat": 0.79}, "frequency_below_which_heat_is_carried_cm-1": {"50%": 48, "90%": 163}, "percent_of_heat_by_frequency_cm-1": {"0 to 50": 53, "50 to 100": 27, "100 to 150": 9, "150 to 200": 4, "200 to 250": 2, "250 to 300": 1, "over 300": 4}, "percent_of_heat_by_branch": {"1": 20, "2": 30, "3": 22, "4": 2, "5": 2, "6": 3, "7 to 57": 22}, "modes_that_carry_the_most_heat": [{"branch": 3, "at": "q = (0, 1/9, 0)", "equivalent_wavevectors": 2, "frequency_cm-1": 43, "speed_km_per_s": 5.9, "lifetime_ps": 28, "percent_of_heat": 4.0}, {"branch": 2, "at": "q = (0, 0, 1/7)", "equivalent_wavevectors": 2, "frequency_cm-1": 20, "speed_km_per_s": 3.6, "lifetime_ps": 66, "percent_of_heat": 3.4}, {"branch": 2, "at": "q = (1/7, 0, 0)", "equivalent_wavevectors": 2, "frequency_cm-1": 20, "speed_km_per_s": 3.6, "lifetime_ps": 59, "percent_of_heat": 3.1}, {"branch": 3, "at": "q = (1/7, 1/9, 0)", "equivalent_wavevectors": 4, "frequency_cm-1": 48, "speed_km_per_s": 5.3, "lifetime_ps": 15, "percent_of_heat": 2.9}, {"branch": 3, "at": "q = (0, 1/9, 1/7)", "equivalent_wavevectors": 4, "frequency_cm-1": 47, "speed_km_per_s": 5.1, "lifetime_ps": 12, "percent_of_heat": 2.2}, {"branch": 3, "at": "q = (1/7, 0, 0)", "equivalent_wavevectors": 2, "frequency_cm-1": 30, "speed_km_per_s": 4.6, "lifetime_ps": 26, "percent_of_heat": 2.2}, {"branch": 2, "at": "q = (0, 1/9, 1/7)", "equivalent_wavevectors": 4, "frequency_cm-1": 30, "speed_km_per_s": 3.3, "lifetime_ps": 28, "percent_of_heat": 2.2}, {"branch": 3, "at": "q = (0, 0, 1/7)", "equivalent_wavevectors": 2, "frequency_cm-1": 30, "speed_km_per_s": 4.5, "lifetime_ps": 24, "percent_of_heat": 1.9}], "heat_capacity_weighted_anharmonic_linewidth_percent_of_frequency": 2.4, "cubic_forces_at_classical_thermal_displacements_percent_of_harmonic": 15, "four_phonon_percent_of_heat_carrying_phonons_scattering": 12, "tunnelling_percent_of_conductivity": 10}, "structure": {"cell": {"a": 7.109, "b": 5.403, "c": 7.184, "beta": 91.5}, "sites": [["Sr", "1a", 0, 0, 0], ["Fe", "1c", 0, 0, 0.5], ["Fe", "1e", 0.5, 0.5, 0], ["Se", "2m", 0.4114, 0, 0.7789], ["Se", "2n", 0.2066, 0.5, 0.3909], ["O", "2m", 0.269, 0, 0.5873], ["O", "2n", 0.3942, 0.5, 0.254], ["O", "4o", 0.0727, 0.2567, 0.3063], ["O", "4o", 0.3173, 0.234, 0.9103]], "relaxed_in": "r²SCAN+U (U = 2.5 eV on Fe)", "starting_structure": "a calculated one from the Materials Project"}, "ground_state": {"method": "r²SCAN+U", "program": "dft", "energy_above_hull_meV_per_atom": 5, "magnetic_order": "antiferromagnetic"}, "notes_on_the_results": {"notes": ["The direction of the lowest principal value lies 31° from the normal to b and c.", "The forces are those of the antiferromagnetic state that was calculated, at 0 K. Its spins then have less symmetry than the crystal, so the fit averages the force constants over their domains, and misses the harmonic forces by 0.2%. Heat that the spins carry is left out, and so is their scattering of phonons. That scattering would lower the lattice's part, above all where the spins are disordered. In our test at 300 K, MnF₂, MnO and MnTe, and NiO and Fe₂O₃ with a U, came out at 0.7 to 1.4 times their measured conductivities, but Cr₂O₃ at 3.4 times.", "The conductivity would be 14% higher without four-phonon scattering, and unchanged in the relaxation-time approximation.", "Our own correction for the longest sound waves, which phono3py's mesh samples poorly, gives 14% of the conductivity.", "The grains' walls are taken to scatter every phonon. The conductivity in grains includes 0.33 W/(m K) of tunnelling, which was calculated again with the walls' scattering added to the modes' widths. The values by axis within one grain include tunnelling.", "Tunnelling isn't calculated again for the mean values without four-phonon scattering and with one isotope of each element, but is held at 0.32 W/(m K).", "By the fitted force constants, the lowest optical mode at Γ is 73 cm⁻¹, with 56% of its kinetic energy on O (51% on O4) and 44% on Se (43% on Se1); and the lowest mode of the waves that double the cell, at q = (1/2, 0, 0), is 38 cm⁻¹, moving the atoms mostly along b, with 42% of its kinetic energy on O (18% on O3 and 12% on O4), 37% on Se (36% on Se2) and 15% on Fe (15% on Fe1). Under 40 cm⁻¹ the fit can be off by tens of cm⁻¹, and can hide a weak instability. A mode can be low because its atoms are heavy, so these shares needn't show which atom is held most loosely.", "A separate calculation of its harmonic spectrum, by frozen waves, found no imaginary mode at its own wavevectors."]}, "run_times": {"this_property": ["Drawing of randomly displaced supercells: 3 s on 4 vCPUs (AMD EPYC).", "r²SCAN+U single point, 42 runs (spin-polarised): from 26 s (114 atoms, 2 k-points) to 1.9 min (190 atoms, 4 k-points) on 16 vCPUs, summing to 40 min.", "PBEsol+U single point, 2 runs (38 atoms, spin-polarised): 20 s (24 k-points) and 53 s (80 k-points) on 16 vCPUs (AMD EPYC).", "PBEsol+U relaxation (38 atoms, 24 k-points, spin-polarised, 6 steps): 38 s on 16 vCPUs (AMD EPYC).", "PBEsol+U single point with band energies, 3 runs (38 atoms, 80 k-points, spin-polarised): from 76 s (bands at 30 k-points) to 2.0 min (bands at 94 k-points) on 16 vCPUs, summing to 4.8 min.", "PBEsol+U DFPT permittivity and Born charges with their ground state (38 atoms, 30 k-points, further k-points of its own for the field's response, spin-polarised): 6.6 min on 16 vCPUs (AMD EPYC).", "phono3py and FourPhonon, phonon Boltzmann transport with three-phonon scattering and randomly sampled four-phonon processes, after a fit of force constants to given forces (19 atoms, 441 three-phonon q-points): 8.8 min on 16 vCPUs (AMD EPYC).", "Together these used 17 vCPU-hours."]}}